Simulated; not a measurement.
{"formula": "Zr3C", "space_group": "R-3m", "property": "plasma frequency and Fermi velocity", "method": {"name": "r²SCAN", "program": "The DFT code and BoltzTraP2 26.3.1", "known_error": "In our tests on 28 metals, its plasma frequencies missed the measured ones by 13% in the median and were mostly too high, most of all in the magnets Fe and FeSn, at 1.7 and 2.6 times the measured."}, "notes": ["BoltzTraP2 interpolated the bands from 319 irreducible k-points. The sums over the Fermi surface are at 300 K, without spin–orbit coupling. The plasma frequency is Drude's, unscreened. All electrons are taken to have one mean free path λ, which isn't calculated. Correlations that make electrons heavier are left out.", "These are the figures of the magnetic order that is given, and can change much with that order."], "values": {"plasma_frequency_eV": 2.94, "rms_fermi_velocity_1e5_m_per_s": 3.33, "resistivity_times_mean_free_path_1e-16_ohm_m2": 19.6, "lowest_plasma_frequency_eV": 2.7, "highest_plasma_frequency_eV": 3.05, "resistivity_times_mean_free_path_along_best_axis_1e-16_ohm_m2": 18.4, "resistivity_times_mean_free_path_along_worst_axis_1e-16_ohm_m2": 22.5}, "structure": {"cell": {"a": 3.283, "c": 24.319}, "sites": [["Zr", "3a", 0, 0, 0], ["Zr", "6c", 0, 0, 0.2204], ["C", "3b", 0, 0, 0.5]], "relaxed_in": "r²SCAN", "starting_structure": "a calculated one from the Alexandria database"}, "ground_state": {"method": "r²SCAN", "program": "dft", "energy_above_hull_meV_per_atom": null, "magnetic_order": "antiferromagnetic"}, "notes_on_the_results": {"notes": ["The plasma frequency is 3.05 eV in the ab plane and 2.70 along c, with a root mean square of 2.94. On their own k-mesh, these sums have 0.56 states per eV and atom at the Fermi level.", "The resistivity times λ is 18.4 × 10⁻¹⁶ Ω m² in the ab plane and 22.5 along c, with a harmonic mean of 19.6.", "The remaining notes are on the crystal's structure and ground state.", "The spin density's absolute value adds up to 0.85 μB per formula unit, and the moments within atomic spheres, without their signs, to 0.15. Before it's relaxed, this state lies 2.2 meV per atom below the one without spin, and 2.2 on a finer k-mesh. DFT often gives a metal weak moments that the real one lacks, so this one's may not be real.", "The energy above the hull has no value, since the competing phases weren't searched for spins that no one atom holds, which could lower them too. The crystal's state without spin lies at least 82 meV per atom above the hull, by our list of measured and predicted phases in the same method, and perhaps much more."]}, "run_times": {"this_property": ["r²SCAN single point with band energies, 3 runs (4 atoms, 3,200 k-points, spin-polarised): from 2.0 min (bands at 320 k-points) to 2.9 min (bands at 319 k-points) on 4 vCPUs (Intel Xeon), summing to 7.1 min.", "BoltzTraP2, band interpolation and Boltzmann transport, 2 runs (4 atoms, 8 bands): 7 s (112 irreducible k-points) and 8 s (319 irreducible k-points) on 4 vCPUs (AMD EPYC).", "Together these used 30 vCPU-minutes."]}}